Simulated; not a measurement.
{"formula": "C18H10ClN3O3", "space_group": "P-1", "property": "electric field gradients and quadrupole couplings", "method": {"name": "r²SCAN+rVV10", "program": "dft", "known_error": "In our tests on 74 crystals, 83 quadrupole couplings of various elements lay typically 10% from the measured ones, and within 25% four times in five, though small ones can be far off."}, "notes": ["The gradients are for atoms at rest. Vzz is the tensor's principal value of largest size. A coupling is the size of eQVzz/h, for the isotope's tabulated quadrupole moment Q (Stone, IAEA, INDC(NDS)-0833, 2021). A site's number counts its element's sites in the structure's order.", "Our tests had no ²H, and no ¹⁴N in a molecule. Where water or a CH₃, NH₃ or NH₄ group turns, a measured coupling is an average, and can be far smaller.", "The remaining notes are on the crystal's structure and ground state.", "In a crystal of molecules, the gap in r²SCAN+rVV10 was typically 35 to 45% narrower than by G₀W₀ in our tests."], "caution": "Some of these results are doubtful; see the notes after them.", "structure": {"cell": {"a": 7.391, "b": 8.433, "c": 12.601, "alpha": 72.03, "beta": 87.98, "gamma": 82.68}, "sites": [["C", "2i", 0.0376, 0.0099, 0.3429], ["C", "2i", 0.1604, 0.98, 0.1263], ["C", "2i", 0.1906, 0.2556, 0.2715], ["C", "2i", 0.2077, 0.453, 0.5242], ["C", "2i", 0.2142, 0.072, 0.3031], ["C", "2i", 0.2146, 0.4492, 0.635], ["C", "2i", 0.2735, 0.5824, 0.4403], ["C", "2i", 0.2916, 0.5742, 0.6622], ["C", "2i", 0.3027, 0.0007, 0.2078], ["C", "2i", 0.335, 0.7235, 0.9432], ["C", "2i", 0.3497, 0.7069, 0.4679], ["C", "2i", 0.3511, 0.1594, 0.0229], ["C", "2i", 0.3606, 0.7019, 0.5791], ["C", "2i", 0.4086, 0.677, 0.0501], ["C", "2i", 0.4162, 0.8285, 0.851], ["C", "2i", 0.4273, 0.8465, 0.3808], ["C", "2i", 0.4239, 0.115, 0.1303], ["C", "2i", 0.4321, 0.2631, 0.9318], ["H", "2i", 0.1175, 0.0946, 0.9546], ["H", "2i", 0.148, 0.3559, 0.5027], ["H", "2i", 0.1573, 0.3503, 0.6992], ["H", "2i", 0.2649, 0.5862, 0.354], ["H", "2i", 0.2963, 0.5728, 0.7483], ["H", "2i", 0.3391, 0.5968, 0.1192], ["H", "2i", 0.3539, 0.8652, 0.769], ["H", "2i", 0.3769, 0.2943, 0.8485], ["H", "2i", 0.422, 0.7989, 0.5996], ["H", "2i", 0.4258, 0.1565, 0.6091], ["O", "2i", 0.0386, 0.8903, 0.1533], ["O", "2i", 0.3505, 0.0107, 0.3857], ["O", "2i", 0.3866, 0.8436, 0.2719], ["N", "2i", 0.1004, 0.0344, 0.6235], ["N", "2i", 0.1732, 0.4, 0.2465], ["N", "2i", 0.197, 0.0793, 0.0235], ["Cl", "2i", 0.134, 0.6485, 0.925]], "relaxed_in": "r²SCAN+rVV10", "starting_structure": "a measured one from the Crystallography Open Database"}, "values": {"sites": {"C1": {"Vzz_1e21_V_per_m2": -2.94, "asymmetry": 0.04}, "C2": {"Vzz_1e21_V_per_m2": 3.05, "asymmetry": 0.38}, "C3": {"Vzz_1e21_V_per_m2": -2.9, "asymmetry": 0.05}, "C4": {"Vzz_1e21_V_per_m2": 3.06, "asymmetry": 0.08}, "C5": {"Vzz_1e21_V_per_m2": -1.75, "asymmetry": 0.99}, "C6": {"Vzz_1e21_V_per_m2": 3.05, "asymmetry": 0.13}, "C7": {"Vzz_1e21_V_per_m2": 3.17, "asymmetry": 0.15}, "C8": {"Vzz_1e21_V_per_m2": 2.92, "asymmetry": 0.12}, "C9": {"Vzz_1e21_V_per_m2": 2.81, "asymmetry": 0.51}, "C10": {"Vzz_1e21_V_per_m2": -3.14, "asymmetry": 0.94}, "C11": {"Vzz_1e21_V_per_m2": 2.1, "asymmetry": 0.84}, "C12": {"Vzz_1e21_V_per_m2": -3.01, "asymmetry": 0.15}, "C13": {"Vzz_1e21_V_per_m2": 2.85, "asymmetry": 0.14}, "C14": {"Vzz_1e21_V_per_m2": 2.95, "asymmetry": 0.28}, "C15": {"Vzz_1e21_V_per_m2": 2.56, "asymmetry": 0.21}, "C16": {"Vzz_1e21_V_per_m2": -4.72, "asymmetry": 0.98}, "C17": {"Vzz_1e21_V_per_m2": -1.36, "asymmetry": 0.89}, "C18": {"Vzz_1e21_V_per_m2": 2.31, "asymmetry": 0.19}, "H1": {"Vzz_1e21_V_per_m2": 2.68, "asymmetry": 0.21, "isotope": "2H", "quadrupole_coupling_size_MHz": 0.185, "highest_NQR_line_MHz": 0.148}, "H2": {"Vzz_1e21_V_per_m2": 2.87, "asymmetry": 0.05, "isotope": "2H", "quadrupole_coupling_size_MHz": 0.198, "highest_NQR_line_MHz": 0.151}, "H3": {"Vzz_1e21_V_per_m2": 2.83, "asymmetry": 0.06, "isotope": "2H", "quadrupole_coupling_size_MHz": 0.196, "highest_NQR_line_MHz": 0.15}, "H4": {"Vzz_1e21_V_per_m2": 2.86, "asymmetry": 0.05, "isotope": "2H", "quadrupole_coupling_size_MHz": 0.198, "highest_NQR_line_MHz": 0.151}, "H5": {"Vzz_1e21_V_per_m2": 2.89, "asymmetry": 0.07, "isotope": "2H", "quadrupole_coupling_size_MHz": 0.199, "highest_NQR_line_MHz": 0.153}, "H6": {"Vzz_1e21_V_per_m2": 2.77, "asymmetry": 0.07, "isotope": "2H", "quadrupole_coupling_size_MHz": 0.191, "highest_NQR_line_MHz": 0.147}, "H7": {"Vzz_1e21_V_per_m2": 2.82, "asymmetry": 0.07, "isotope": "2H", "quadrupole_coupling_size_MHz": 0.195, "highest_NQR_line_MHz": 0.149}, "H8": {"Vzz_1e21_V_per_m2": 2.89, "asymmetry": 0.07, "isotope": "2H", "quadrupole_coupling_size_MHz": 0.199, "highest_NQR_line_MHz": 0.153}, "H9": {"Vzz_1e21_V_per_m2": 2.85, "asymmetry": 0.08, "isotope": "2H", "quadrupole_coupling_size_MHz": 0.197, "highest_NQR_line_MHz": 0.152}, "H10": {"Vzz_1e21_V_per_m2": 2.52, "asymmetry": 0.04, "isotope": "2H", "quadrupole_coupling_size_MHz": 0.174, "highest_NQR_line_MHz": 0.132}, "O1": {"Vzz_1e21_V_per_m2": -13.5, "asymmetry": 0.26, "isotope": "17O", "quadrupole_coupling_size_MHz": 8.37, "highest_NQR_line_MHz": 2.48}, "O2": {"Vzz_1e21_V_per_m2": -19.6, "asymmetry": 0.94, "isotope": "17O", "quadrupole_coupling_size_MHz": 12.2, "highest_NQR_line_MHz": 3.25}, "O3": {"Vzz_1e21_V_per_m2": -19.4, "asymmetry": 0.98, "isotope": "17O", "quadrupole_coupling_size_MHz": 12.0, "highest_NQR_line_MHz": 3.18}, "N1": {"Vzz_1e21_V_per_m2": -8.66, "asymmetry": 0.08, "isotope": "14N", "quadrupole_coupling_size_MHz": 4.28, "highest_NQR_line_MHz": 3.29}, "N2": {"Vzz_1e21_V_per_m2": -8.88, "asymmetry": 0.09, "isotope": "14N", "quadrupole_coupling_size_MHz": 4.39, "highest_NQR_line_MHz": 3.39}, "N3": {"Vzz_1e21_V_per_m2": -6.15, "asymmetry": 0.39, "isotope": "14N", "quadrupole_coupling_size_MHz": 3.04, "highest_NQR_line_MHz": 2.57}, "Cl": {"Vzz_1e21_V_per_m2": 35.1, "asymmetry": 0.11, "Vzz_axis": "towards a neighbouring C", "isotope": "35Cl", "quadrupole_coupling_size_MHz": 69.2, "highest_NQR_line_MHz": 34.7}}}, "ground_state": {"method": "r²SCAN+rVV10", "program": "dft", "energy_above_hull_meV_per_atom": 366, "magnetic_order": "none"}, "notes_on_the_results": {"notes": ["By Löwdin's projections, Cl's p orbital along the axis of Vzz holds 1.27 electrons, and the two across it 1.94 each on average. These counts move charge from anions to cations, so they compare only between sites with like neighbours, and to about 0.03 electron. In our tests such counts followed large changes of a gradient, but not always those of about 10%.", "Where the asymmetry is near 1, Vzz's sign and axis say little."]}, "run_times": {"this_property": ["r²SCAN+rVV10 single point with electric field gradients (70 atoms, 72 k-points): 58 s on 16 vCPUs (Intel Xeon).", "r²SCAN+rVV10 single point (70 atoms, 72 k-points): 2.1 min on 16 vCPUs (Intel Xeon).", "Together these used 49 vCPU-minutes."]}}